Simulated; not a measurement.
{"formula": "Cs2NiU3O12", "space_group": "R-3m", "property": "magnetic ground state among collinear orders", "method": {"name": "r²SCAN+U (U = 2.4 eV on Ni and 1 eV on uranium)", "program": "dft", "known_error": "On oxides and halides with a U in our tests, it told rightly whether a magnet has a net moment or is an antiferromagnet in 158 of 184, missed measured ordered moments by 0.3 μB on average, and gave an order to 10 of 11 that really have none."}, "notes": ["The values leave out spin–orbit coupling.", "In our tests on UO₂, CeO₂ and CeF₃, the gap in r²SCAN+U was about 1 to 3 eV too narrow (against the measured gaps in Chen and Kaltsoyannis, J. Phys. Chem. C 126, 11426, 2022; Lukens et al., Chemical Science, 2023; and Itoh et al., Journal of Luminescence, 2009).", "With spin–orbit coupling a gap in r²SCAN+U is usually too narrow, so it needn't be nearer the real one than the gap without."], "values": {"magnetic_order": "none", "kind_of_order_is_decided_in_this_method": true, "net_moment_μB_per_formula_unit": 0.0}, "structure": {"cell": {"a": 7.832, "c": 17.339}, "sites": [["Cs", "6c", 0, 0, 0.3718], ["Ni", "3a", 0, 0, 0], ["U", "9d", 0.5, 0, 0.5], ["O", "18h", 0.1131, 0.8869, 0.9395], ["O", "18h", 0.1273, 0.8727, 0.1996]], "relaxed_in": "r²SCAN+U (U = 2.4 eV on Ni and 1 eV on uranium)", "starting_structure": "a calculated one from the Alexandria database"}, "ground_state": {"method": "r²SCAN+U", "program": "dft", "energy_above_hull_meV_per_atom": 67}, "notes_on_the_results": {"notes": ["No moments survive from a start with parallel spins."]}}